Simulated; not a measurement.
{"formula": "SrMnRuAs2", "space_group": "I-4m2", "property": "magnetocrystalline anisotropy and orbital moments", "method": {"name": "r²SCAN with spin–orbit coupling, in the projected form, by second variation, summed by tetrahedra", "program": "dft", "known_error": "On 20 ferromagnetic metals in our tests, given their measured structures and orders, it had the measured easy direction for 16 and the anisotropy constant within a factor of two for 10, but another order can reverse its sign. r²SCAN has no unique form for spins that can tilt. On 60 random magnets with small cells, in the DFT code but with smearing, older PAW data and coarser k-meshes, the spin–orbit part in its multicollinear form, which we trust less, differed from the projected form's by a median of 21%, and had the other sign for 6. In the projected form, second variation came within 10% of self-consistent runs for 56 of the 58 of those that had both."}, "notes": ["In the calculated order, spins are opposed in half of the Mn–Mn pairs at 4.01 Å and in all at 5.67 Å. The real crystal's pattern can be another.", "The anisotropy is for 0 K, and includes the dipolar energy. We haven't tested the orbital moments against measurements.", "The remaining notes are on the crystal's structure and ground state.", "r²SCAN can give a metal moments that are too large, or that the real one lacks, and can choose the wrong order."], "caution": "The crystal's structure or ground state is in some doubt; see the notes after the results.", "values": {"anisotropy_constant_MJ_per_m3": 0.34, "anisotropy_energy_meV_per_magnetic_atom": 0.21, "easy_axis": "[−0.05 0 1]", "hard_axis": "[1 0 0]", "direction_is_clear_of_the_k_point_error": true, "orbital_moments_μB": {"spins along [−0.05 0 1]": {"Mn": 0.028, "As": 0.004}, "spins along b": {"Mn": 0.024, "As": 0.003}}}, "structure": {"cell": {"a": 4.011, "c": 12.456}, "sites": [["Sr", "2a", 0, 0, 0], ["Mn", "2c", 0, 0.5, 0.25], ["Ru", "2d", 0, 0.5, 0.75], ["As", "4e", 0, 0, 0.3653]], "relaxed_in": "r²SCAN", "starting_structure": "a calculated one from the Open Quantum Materials Database"}, "ground_state": {"method": "r²SCAN", "program": "dft", "energy_above_hull_meV_per_atom": 104, "magnetic_order": "antiferromagnetic"}, "notes_on_the_results": {"notes": ["Spin–orbit coupling is added to the collinear state by second variation. In r²SCAN the spin moments within atomic spheres are Mn ±3.45; As ±0.07 and 0.00 μB.", "The easiest direction is [−0.05 0 1]. Spins along b cost 0.210 meV per magnetic atom more, and along [1 0 0], the hardest, 0.445. The barrier between the first two is K = 0.335 MJ/m³, to within about 0.051 from the k-points and how they are summed. The order has less symmetry than the crystal, and this is for the domain whose spins are reversed by the shortest step along a and kept by that along b.", "In meV per magnetic atom, the energy along b less that along [−0.05 0 1] is made of +0.215 from spin–orbit coupling in second variation with smearing, +0.011 from removing the smearing and −0.017 from the dipolar fields between the atoms (without a sample's shape). Half the change in each element's spin–orbit energy is Sr +0.007, Mn +0.453, Ru −0.304, As +0.055. That splits what two elements cause together equally between them, and would add up to the first part if second order were exact.", "Orbital moments are means over a site's atoms, projected on orthogonalised (Löwdin) atomic orbitals, in second variation, and positive where parallel to the atom's spin.", "The dipolar part is summed over the spin density of the run without spin–orbit coupling. It leaves out each atom's field on itself, taking an atom to be all the points that lie nearest to it. With touching spheres as the atoms, it would be −0.014 meV per magnetic atom, in place of −0.017.", "In its projected form, r²SCAN sees the spin density only along the direction that is being tested, so a tilt of the spins away from that direction has no exchange field.", "The finest k-mesh has 1,800 points. The directions' energies are summed on it by tetrahedra, which have no smearing but converge more slowly with the k-mesh. The density, the spin and orbital moments and the elements' shares have a Gaussian smearing of 0.1 eV. The PAW data and the cutoff, of 528 eV, are the defaults of the DFT code.", "The remaining notes are on the crystal's structure and ground state.", "In its magnetic order, a distortion strains the crystal by up to 0.4% and shifts atoms by up to 0.02 Å, which is averaged out in the structure that is given."]}, "run_times": {"this_property": ["r²SCAN single point (10 atoms, 225 k-points, spin-polarised): 38 s on 8 vCPUs (Intel Xeon).", "NumPy and SciPy, dipolar sum over the spin density: 5 s on 8 vCPUs (Intel Xeon).", "r²SCAN single point with force-theorem magnetic anisotropy, continued from the converged state (10 atoms, 225 k-points, 1,800-point k-mesh for the non-self-consistent bands, spin-polarised): 8.2 min on 8 vCPUs (Intel Xeon).", "Together these used 71 vCPU-minutes."]}}